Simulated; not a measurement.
{"title": "On amorphous SiO₂ with 4.1 F per nm², SnCl₄ hands one Cl to one Si atom, and leaves with one of the surface's halogen atoms", "sort": "barrier of a ligand exchange", "process": "A model of a step in thermal atomic layer etching. Materials and reagents are varied systematically, so this pair needn't be a known or workable etch.", "equation": "F* + SnCl₄ → Cl* + SnFCl₃", "notation": "A star marks what is bound to the surface. Each gas is the one written molecule, though some would condense or form dimers, as those of Al and Ga do strongly.", "surface": "amorphous SiO₂ with 4.1 F per nm². The reacting atom is one of the top Si atoms, chosen for its bonds to F. It starts with 3 O and 1 F as neighbours, of which 1 F is terminal. Only paths that hand the ligand to that atom were searched.", "series": [{"series": "On fluorides and fluorinated surfaces, SnCl₄ hands one Cl to a metal atom, and leaves with one of the surface's halogen atoms", "what_changes": "the surface", "here": "amorphous SiO₂ with 4.1 F per nm²"}, {"series": "On amorphous SiO₂ with 4.1 F per nm², a reagent hands one Cl to one Si atom, and leaves with one of the surface's halogen atoms", "what_changes": "the reagent", "here": "SnCl₄"}, {"series": "On amorphous SiO₂ with 4.1 F per nm², MCl₄ hands one Cl to one Si atom, and leaves with one of the surface's halogen atoms", "what_changes": "the central atom M", "here": "Sn"}], "method": {"slab": "The slab was cut from a glass that the learned potential PET-MAD-S 1.6 quenched from the melt, and that r²SCAN+rVV10 relaxed to zero stress. Its lower part is held, and the cut bonds there are capped with H or OH. That potential chose which silanols to condense, and annealed the top, and r²SCAN+rVV10 then chose among several forms. F took the place of every silanol's OH, and one Si bears two. A search with that potential then led to a lower form of its top, which DFT confirmed and relaxed. For this record DFT relaxed all but the 43 held atoms of the slab's 95 (Si₂₉H₆O₅₄F₆), in a periodic cell of 12.05 by 12.04 Å at 91° (1.45 nm²) that is 27.5 Å high.", "dft": "Plane-wave PAW DFT, with a cutoff of 570 eV (around which the plane waves fade out), the Γ point alone, Gaussian smearing of 0.02 eV and a dipole correction. Each gas is one molecule in a box, at the same cutoff. Structures were converged on r²SCAN+rVV10's own forces, to 0.03 eV/Å unless a doubt says otherwise, by our optimiser, in which a learned potential only chooses the next point. Each energy is then a single point with a search for lower electronic states, magnetic ones included. The values in HSE06-D3(BJ), rev-vdW-DF2, RPBE and ωB97M-V are such single points on r²SCAN+rVV10's structures, and not those methods' own minima or saddles. RPBE has no dispersion term, so can put a state that dispersion binds, as it does a large adsorbed molecule, far too high.", "search": "Paths were searched with the potential PET-MAD (PET-MAD-S 1.6, learned from r²SCAN without spin), with D3(BJ) added. From 4 choices of reacting atoms it relaxed 224 poses with the bonds half made, tried to climb from 32 of them to saddles, and drove the bonds from 20 other starts, and found 32 paths, repeats included. 5 of the lowest paths were then tried in DFT. The record gives one that runs downhill from the gas if there is one, and otherwise the lowest, preferring those without side reactions. Each saddle has a negative curvature in DFT, and was followed down on both sides. A lower path, or another reaction altogether, may exist. Any barrier between the gas and the path's start wasn't searched for in DFT. Where a path's products lie above its saddle, it was ranked mostly by their energy in the potential. The potential also searched for deeper bound states, from about 30 starts in which the ligand had already passed. By the potential, none was deep enough for its rise to the products to exceed the path's largest.", "clusters": "A value “on a cluster” is the slab's in ωB97M-V, plus the named method's less ωB97M-V's on H3Cl4FO3SiSn, which is cut from each structure around the reacting atoms, with H on its 3 cut bonds. A gas is its own cluster. Those runs are the DFT code's, all-electron and scalar-relativistic, with the functionals in x2c-TZVPPall with added diffuse functions, and with no counterpoise correction. CCSD(T) is on restricted Hartree–Fock orbitals, with a frozen core and frozen natural orbitals, in x2c-TZVPPall, and MP2 adds the step to x2c-QZVPPall with diffuse functions, without extrapolating. Whatever the cluster leaves out, such as most of a molecule's binding by dispersion, stays the hybrid's. As a test of the cut, the change from r²SCAN+rVV10 to ωB97M-V in the barrier differs by 0.00 eV between cluster and slab, or 0% of that value.", "zero_point_terms": "They are harmonic, from the vibrations of 10 atoms at and around the reacting bonds, with all the others held.", "warnings": "The optimiser's points go through the program's interface for dynamics, which can warn of a trajectory's energy whenever the search jumps to an unrelated structure. A real change of electronic state at a given structure shows against its single point, and is then listed as a doubt."}, "known_errors": ["This sort missed our check against the temperatures at which chlorosilanes begin to exchange Cl for F on fluoride powders, which tests only an order. Over 14 cases, the path's highest point over the free reagent in r²SCAN+rVV10 put 16 of 22 like pairs (73%) in the measured order, where the mark was 75% and chance gives 50%. No other reagent or sort of surface was tested. Si(CH₃)₄, which doesn't react, lay above SiCl₄ on 5 of the 5 fluorides that have both values, where the mark was 5 of 6. No single step's measured barrier was found.", "A search with twice the effort and another seed led DFT to a highest saddle or a product over 0.1 eV lower in 8 of 28 repeated cases (by up to 1.19 eV), and to another sort of outcome in 3. On bare oxides alone, it found a lower one in 4 of 7. A finer k-mesh changed 14 cases' energies by 0.003 eV on average (0.4% of their mean size), and by at most 0.01.", "Molecules and crystals passed our check of the changes between like cases, against measured or tabulated enthalpies, which include the vibrations that these energies lack. r²SCAN+rVV10's mean errors, with their shares of the enthalpies' mean size, were 0.17 eV (5%) for 19 sublimations of halides, 0.10 eV (9%) for 13 gaseous dimers and adducts, 0.31 eV (33%) for 9 gas reactions that each exchange two to four F for Cl (half of it from InF₃ alone) and 0.33 eV (35%) for 4 reactions that form gaseous acetylacetonates. In the first two groups its values mostly lie above the enthalpies. On r²SCAN+rVV10's structures the four shares were 4, 8, 50 and 52% in HSE06-D3(BJ); 11, 10, 39 and 46% in rev-vdW-DF2; 43, 42, 41 and 53% in RPBE; 4, 5, 35 and 24% in ωB97M-V.", "Energies are electronic ones, extrapolated to no smearing, with no zero-point, thermal or entropy terms and no spin–orbit coupling. They hold for this slab and coverage, and the slab's size wasn't varied for this case."], "reacting_bonds": {"site_and_mechanism": "Sn goes to a terminal F of the same Si atom", "bonds_to_form": ["Cl98–Si75", "Sn96–F90"], "bonds_to_break": ["Sn96–Cl98"], "bonds_free_to_break_or_stay": ["F90–Si75"]}, "outcome": "One saddle was found on the path.", "values": [{"quantity": "barrier", "definition": "The energy of the saddle less that of the path's start.", "eV": {"r²SCAN+rVV10": 1.55, "CCSD(T) on a cluster": 1.8, "HSE06-D3(BJ)": 1.71, "rev-vdW-DF2": 1.56, "RPBE": 1.65, "ωB97M-V": 1.65}, "agreement": "The slab's 4 methods with dispersion span 0.16 eV, or 10% of r²SCAN+rVV10's value.", "zero_point_term_to_add_eV": {"r²SCAN+rVV10": -0.01}}, {"quantity": "saddle's energy from the gas", "definition": "The energy of the saddle less that of the reactants apart. It's negative where the saddle lies below the gas's level.", "eV": {"r²SCAN+rVV10": 0.95, "CCSD(T) on a cluster": 1.2, "HSE06-D3(BJ)": 0.97, "rev-vdW-DF2": 1.07, "RPBE": 2.06, "ωB97M-V": 1.01}, "agreement": "The slab's 4 methods with dispersion agree on the sign, and span 0.12 eV, or 13% of r²SCAN+rVV10's value. RPBE, without dispersion, has the same sign as r²SCAN+rVV10.", "zero_point_term_to_add_eV": {"r²SCAN+rVV10": 0.0}}, {"quantity": "reverse barrier", "definition": "The energy of the saddle less that of the path's end.", "eV": {"r²SCAN+rVV10": 0.42, "CCSD(T) on a cluster": 0.56, "HSE06-D3(BJ)": 0.42, "rev-vdW-DF2": 0.33, "RPBE": 0.05, "ωB97M-V": 0.5}, "agreement": "The slab's 4 methods with dispersion span 0.17 eV, or 40% of r²SCAN+rVV10's value.", "zero_point_term_to_add_eV": {"r²SCAN+rVV10": -0.01}}, {"quantity": "largest rise", "definition": "Each method's own largest rise from one state to a later one, between the reactants and the products, among the states that it calculated. In r²SCAN+rVV10 it's from the path's start to the saddle.", "eV": {"r²SCAN+rVV10": 1.55, "CCSD(T) on a cluster": 1.8, "HSE06-D3(BJ)": 1.71, "rev-vdW-DF2": 1.56, "RPBE": 2.06, "ωB97M-V": 1.65}, "agreement": "The slab's 4 methods with dispersion span 0.16 eV, or 10% of r²SCAN+rVV10's value.", "zero_point_term_to_add_eV": {"r²SCAN+rVV10": -0.01}}, {"quantity": "adsorption energy", "definition": "The energy of the path's start less that of the reactants apart. It's negative where the gas binds, before it reacts. Only places near the reacting sites were searched.", "eV": {"r²SCAN+rVV10": -0.6, "CCSD(T) on a cluster": -0.61, "HSE06-D3(BJ)": -0.74, "rev-vdW-DF2": -0.49, "RPBE": 0.41, "ωB97M-V": -0.64}, "agreement": "The slab's 4 methods with dispersion agree on the sign, and span 0.25 eV, or 42% of r²SCAN+rVV10's value. RPBE, without dispersion, has the opposite sign to r²SCAN+rVV10.", "zero_point_term_to_add_eV": {"r²SCAN+rVV10": 0.02}}, {"quantity": "reaction energy", "definition": "The energy of the products apart less that of the reactants apart. It's negative where the step releases energy. The surface after was relaxed from this path's end, and may not be in its lowest form.", "eV": {"r²SCAN+rVV10": 0.9, "CCSD(T) on a cluster": 0.97, "HSE06-D3(BJ)": 0.9, "rev-vdW-DF2": 0.85, "RPBE": 0.82, "ωB97M-V": 0.9}, "agreement": "The slab's 4 methods with dispersion agree on the sign, and span 0.05 eV, or 6% of r²SCAN+rVV10's value. RPBE, without dispersion, has the same sign as r²SCAN+rVV10.", "zero_point_term_to_add_eV": {"r²SCAN+rVV10": -0.02}}, {"quantity": "reaction energy before anything leaves", "definition": "The energy of the path's end less that of the reactants apart.", "eV": {"r²SCAN+rVV10": 0.53, "CCSD(T) on a cluster": 0.64, "HSE06-D3(BJ)": 0.56, "rev-vdW-DF2": 0.75, "RPBE": 2.02, "ωB97M-V": 0.52}, "agreement": "The slab's 4 methods with dispersion agree on the sign, and span 0.23 eV, or 43% of r²SCAN+rVV10's value. RPBE, without dispersion, has the same sign as r²SCAN+rVV10.", "zero_point_term_to_add_eV": {"r²SCAN+rVV10": 0.01}}, {"quantity": "desorption energy of what leaves", "definition": "The energy of the products apart less that of the path's end. It includes the surface's relaxation afterwards, and no barrier to it was searched for.", "eV": {"r²SCAN+rVV10": 0.37, "CCSD(T) on a cluster": 0.32, "HSE06-D3(BJ)": 0.34, "rev-vdW-DF2": 0.11, "RPBE": -1.2, "ωB97M-V": 0.38}, "agreement": "The slab's 4 methods with dispersion agree on the sign, and span 0.27 eV, or 73% of r²SCAN+rVV10's value. RPBE, without dispersion, has the opposite sign to r²SCAN+rVV10.", "zero_point_term_to_add_eV": {"r²SCAN+rVV10": -0.03}}], "rate_constants": {"about": "log₁₀ of rates in s⁻¹ over one saddle at one site, by harmonic transition-state theory. Each takes its method's energies, and r²SCAN+rVV10's quantum vibrations of the atoms that the zero-point terms cover, with those under 50 cm⁻¹ raised to that. The spread is that of the methods with dispersion. It isn't the whole error, since tunnelling, other paths, anharmonic motion and the other atoms' entropy are left out. None is given where a barrier is too low for the theory, or from a molecule that the method binds by under 3kT. They haven't been checked against measurements, and aren't rates of growth or etching.", "tables": [{"of": "From the gas over the saddle. It's for a free site and an ideal gas at 1 Torr, and holds while adsorbed molecules mostly desorb again. None is given where they would mostly fill the site.", "rates": [{"celsius": 150, "log10_per_second": {"r²SCAN+rVV10": -11.8, "CCSD(T) on a cluster": -14.8, "HSE06-D3(BJ)": -12.1, "rev-vdW-DF2": -13.3, "RPBE": -25.1, "ωB97M-V": -12.6}, "spread_in_decades": 3.0}, {"celsius": 250, "log10_per_second": {"r²SCAN+rVV10": -9.5, "CCSD(T) on a cluster": -11.9, "HSE06-D3(BJ)": -9.7, "rev-vdW-DF2": -10.7, "RPBE": -20.2, "ωB97M-V": -10.1}, "spread_in_decades": 2.4}, {"celsius": 350, "log10_per_second": {"r²SCAN+rVV10": -7.9, "CCSD(T) on a cluster": -9.9, "HSE06-D3(BJ)": -8.1, "rev-vdW-DF2": -8.9, "RPBE": -16.9, "ωB97M-V": -8.4}, "spread_in_decades": 2.0}]}, {"of": "From the path's start over the saddle. The molecule can desorb instead, so this doesn't rank gases by how readily they react.", "rates": [{"celsius": 150, "log10_per_second": {"r²SCAN+rVV10": -6.7, "CCSD(T) on a cluster": -9.7, "HSE06-D3(BJ)": -8.6, "rev-vdW-DF2": -6.9, "RPBE": null, "ωB97M-V": -7.9}, "spread_in_decades": 3.0}, {"celsius": 250, "log10_per_second": {"r²SCAN+rVV10": -3.2, "CCSD(T) on a cluster": -5.7, "HSE06-D3(BJ)": -4.8, "rev-vdW-DF2": -3.4, "RPBE": null, "ωB97M-V": -4.2}, "spread_in_decades": 2.5}, {"celsius": 350, "log10_per_second": {"r²SCAN+rVV10": -0.9, "CCSD(T) on a cluster": -2.9, "HSE06-D3(BJ)": -2.2, "rev-vdW-DF2": -1.0, "RPBE": null, "ωB97M-V": -1.7}, "spread_in_decades": 2.0}]}, {"of": "Backwards from the path's end over the saddle. The molecule can desorb instead, so this doesn't rank gases by how readily they react.", "rates": [{"celsius": 150, "log10_per_second": {"r²SCAN+rVV10": 7.0, "CCSD(T) on a cluster": 5.4, "HSE06-D3(BJ)": 7.0, "rev-vdW-DF2": null, "RPBE": null, "ωB97M-V": 6.1}}, {"celsius": 250, "log10_per_second": {"r²SCAN+rVV10": 7.9, "CCSD(T) on a cluster": 6.6, "HSE06-D3(BJ)": 8.0, "rev-vdW-DF2": null, "RPBE": null, "ωB97M-V": 7.2}}, {"celsius": 350, "log10_per_second": {"r²SCAN+rVV10": 8.6, "CCSD(T) on a cluster": 7.5, "HSE06-D3(BJ)": 8.6, "rev-vdW-DF2": null, "RPBE": null, "ωB97M-V": 8.0}}]}]}, "states": {"about": "All of these are r²SCAN+rVV10's, unless a key names another method. An atom's number is its place in the cell, and a bonded neighbour is any atom within about 1.3 times the sum of the covalent radii, which at a saddle can be a mere contact. Energies count from the surface before the step, with any arriving gas far away. An imaginary wavenumber is from DFT's curvature along a direction that the optimiser's model gave, so its size is a lower limit. A slab's gap and edges are those of the whole thin slab at its k-points, surface states and underside included, so they aren't the material's own. Where a molecule has no bound empty level, its LUMO is a state of its box. The dipole is the whole cell's, and is positive where its positive end is on top.", "in_order": [{"state": "the surface before the step", "is": "a minimum", "lengths_Å": {"F90–Si75": 1.56}, "bonded_neighbours_Å": {"Si75": "F90 1.56, O89 1.61, O80 1.61, O73 1.61", "F90": "Si75 1.56"}, "bader_charges_e": {"Si75": 3.37, "F90": -0.85}, "gap_eV": {"r²SCAN+rVV10": 6.57, "HSE06-D3(BJ)": 7.71}, "band_edges_from_the_vacuum_eV": {"r²SCAN+rVV10": {"highest_filled": -9.01, "lowest_empty": -2.44}, "HSE06-D3(BJ)": {"highest_filled": -9.99, "lowest_empty": -2.28}}, "dipole_e_Å": -1.03}, {"state": "the arriving gas", "is": "a molecule of SnCl₄", "lengths_Å": {"Sn96–Cl98": 2.29}, "bonded_neighbours_Å": {"Sn96": "Cl97 2.29, Cl98 2.29, Cl99 2.30, Cl100 2.30", "Cl98": "Sn96 2.29"}, "bader_charges_e": {"Sn96": 2.08, "Cl98": -0.52}, "homo_lumo_gap_eV": {"r²SCAN+rVV10": 4.75, "HSE06-D3(BJ)": 5.72}}, {"state": "the path's start", "is": "a minimum", "energy_eV": -0.6, "lengths_Å": {"Cl98–Si75": 3.82, "Sn96–F90": 3.36, "Sn96–Cl98": 2.3, "F90–Si75": 1.57}, "bonded_neighbours_Å": {"Si75": "F90 1.57, O89 1.60, O73 1.61, O80 1.61", "F90": "Si75 1.57", "Sn96": "Cl100 2.29, Cl98 2.30, Cl99 2.30, Cl97 2.30", "Cl98": "Sn96 2.30"}, "bader_charges_e": {"Si75": 3.38, "F90": -0.87, "Sn96": 2.08, "Cl98": -0.5, "sum over the atoms from the gas": 0.04}, "gap_eV": {"r²SCAN+rVV10": 4.64, "HSE06-D3(BJ)": 5.64}, "dipole_e_Å": -0.94}, {"state": "the saddle", "is": "a saddle", "energy_eV": 0.95, "lengths_Å": {"Cl98–Si75": 2.21, "Sn96–F90": 2.11, "Sn96–Cl98": 2.56, "F90–Si75": 1.91}, "angles_deg": {"Sn96–Cl98–Si75": 93, "F90–Si75–Cl98": 78, "Cl98–Sn96–F90": 67, "Si75–F90–Sn96": 119}, "imaginary_wavenumber_per_cm": 13, "bonded_neighbours_Å": {"Si75": "O89 1.61, O73 1.62, O80 1.65, F90 1.91, Cl98 2.21", "F90": "Si75 1.91, Sn96 2.11", "Sn96": "F90 2.11, Cl100 2.28, Cl97 2.30, Cl99 2.32, Cl98 2.56", "Cl98": "Si75 2.21, Sn96 2.56"}, "bader_charges_e": {"Si75": 3.32, "F90": -0.82, "Sn96": 2.19, "Cl98": -0.65}, "gap_eV": {"r²SCAN+rVV10": 4.17, "HSE06-D3(BJ)": 5.14}, "dipole_e_Å": -0.78}, {"state": "the path's end", "is": "a minimum", "energy_eV": 0.53, "lengths_Å": {"Cl98–Si75": 2.03, "Sn96–F90": 1.93, "Sn96–Cl98": 3.41, "F90–Si75": 2.83}, "bonded_neighbours_Å": {"Si75": "O89 1.61, O73 1.61, O80 1.62, Cl98 2.03", "F90": "Sn96 1.93", "Sn96": "F90 1.93, Cl100 2.28, Cl99 2.29, Cl97 2.30", "Cl98": "Si75 2.03"}, "bader_charges_e": {"Si75": 3.31, "F90": -0.74, "Sn96": 2.24, "Cl98": -0.78}, "gap_eV": {"r²SCAN+rVV10": 4.42, "HSE06-D3(BJ)": 5.44}, "dipole_e_Å": -0.86}, {"state": "the surface after the step", "is": "a minimum", "lengths_Å": {"Cl98–Si75": 2.01}, "bonded_neighbours_Å": {"Si75": "O89 1.61, O80 1.62, O73 1.62, Cl98 2.01", "Cl98": "Si75 2.01"}, "bader_charges_e": {"Si75": 3.3, "Cl98": -0.77}, "gap_eV": {"r²SCAN+rVV10": 6.57, "HSE06-D3(BJ)": 7.49}, "band_edges_from_the_vacuum_eV": {"r²SCAN+rVV10": {"highest_filled": -8.93, "lowest_empty": -2.36}, "HSE06-D3(BJ)": {"highest_filled": -9.68, "lowest_empty": -2.19}}, "dipole_e_Å": -0.96}, {"state": "the leaving gas", "is": "a molecule of SnCl₃F", "lengths_Å": {"Sn96–F90": 1.9}, "bonded_neighbours_Å": {"F90": "Sn96 1.90", "Sn96": "F90 1.90, Cl97 2.29, Cl100 2.29, Cl99 2.29"}, "bader_charges_e": {"F90": -0.69, "Sn96": 2.24}, "homo_lumo_gap_eV": {"r²SCAN+rVV10": 4.89, "HSE06-D3(BJ)": 5.87}}]}, "structures": {"about": "Positions in Å of the reacting groups and the atoms that hold them, with the vacuum along +z. The minima and saddles are r²SCAN+rVV10's. The slab is periodic in its plane, so two bonded atoms may be printed a cell apart.", "the path's start": "O73 2.76 8.65 15.14; Si75 1.75 7.45 15.51; O80 0.32 8.04 15.97; O89 1.54 6.44 14.28; F90 2.37 6.63 16.71; Sn96 2.74 3.30 16.46; Cl97 4.04 4.12 14.74; Cl98 0.54 3.88 16.13; Cl99 2.81 1.00 16.41; Cl100 3.53 4.02 18.48", "the saddle": "O73 2.76 8.67 15.17; Si75 1.88 7.34 15.46; O80 0.46 8.03 15.96; O89 1.31 6.41 14.28; F90 3.51 6.37 15.26; Sn96 4.00 4.87 16.66; Cl97 3.43 3.34 15.04; Cl98 2.06 6.34 17.42; Cl99 3.79 3.67 18.63; Cl100 6.11 5.74 16.78", "the path's end": "O73 2.69 8.63 15.14; Si75 1.66 7.46 15.54; O80 0.25 8.12 15.96; O89 1.39 6.42 14.33; F90 4.16 6.34 14.80; Sn96 5.04 4.96 15.83; Cl97 3.84 3.30 14.79; Cl98 2.28 6.45 17.18; Cl99 4.94 4.67 18.10; Cl100 7.17 5.67 15.44"}, "notes_on_the_results": {"doubts": ["This is one patch of 1.5 nm² of one glass, whose sites differ from each other and from other patches'. It has strained small rings, and hollows about 5 Å deep. Its highest filled level lies at its back."]}, "run_times": ["search for a molecule's low forms with the learned potential OrbMol-v2, 2 runs (5 atoms): 13 to 14 s each on 8 vCPUs (AMD EPYC).", "search for the step's paths with the learned potential PET-MAD and D3(BJ) (100 atoms): 2,607 s on 16 vCPUs (AMD EPYC).", "r²SCAN+rVV10 relaxation, with the learned potential PET-MAD choosing the steps, 8 runs (95 to 100 atoms): 43 to 159 s each on 16 vCPUs (AMD EPYC, Intel Xeon).", "r²SCAN+rVV10 single point, with a search for lower electronic states, 11 runs (95 to 100 atoms): 45 to 143 s each on 16 vCPUs (AMD EPYC, AMD EPYC 9755, Intel Xeon, Intel Xeon Platinum 8259CL).", "r²SCAN+rVV10 relaxation of a molecule in the DFT code, with the learned potential PET-MAD choosing the steps, 3 runs (5 atoms): 15 to 32 s each on 8 vCPUs (AMD EPYC, Intel Xeon).", "r²SCAN+rVV10 single point of a molecule in the DFT code, with a search for lower electronic states, 5 runs (5 atoms): 20 to 119 s each on 8 vCPUs (AMD EPYC, Intel Xeon).", "r²SCAN+rVV10 search for saddles and their ends in the DFT code, with the learned potential PET-MAD choosing the steps (100 atoms): 968 s on 16 vCPUs (Intel Xeon).", "rev-vdW-DF2 single point of a molecule in the DFT code, with a search for lower electronic states, 4 runs (5 atoms): 17 to 90 s each on 8 vCPUs (AMD EPYC, Intel Xeon).", "RPBE single point of a molecule in the DFT code, with a search for lower electronic states, 4 runs (5 atoms): 9 to 20 s each on 8 vCPUs (AMD EPYC, Intel Xeon).", "HSE06-D3(BJ) single point of a molecule in the DFT code, with a search for lower electronic states, 2 runs (5 atoms): 20 to 42 s each on 8 vCPUs (AMD EPYC, Intel Xeon).", "ωB97M-V single point of a molecule in the DFT code, with a search for lower electronic states, 2 runs (5 atoms): 51 to 103 s each on 8 vCPUs (AMD EPYC, AMD EPYC 9755).", "rev-vdW-DF2 single point, with a search for lower electronic states, 3 runs (95 atoms): 32 to 65 s each on 16 vCPUs (AMD EPYC).", "RPBE single point, with a search for lower electronic states, 3 runs (95 atoms): 28 to 64 s each on 16 vCPUs (AMD EPYC, Intel Xeon).", "HSE06-D3(BJ) single point, with a search for lower electronic states, 2 runs (95 atoms): 13 s each on one H200.", "ωB97M-V single point, with a search for lower electronic states, 2 runs (95 atoms): 22 to 24 s each on one H200.", "rev-vdW-DF2 single points on 4 structures in the DFT code, with a search for lower electronic states (100 atoms): 201 s on 16 vCPUs (Intel Xeon).", "RPBE single points on 4 structures in the DFT code, with a search for lower electronic states (100 atoms): 397 s on 16 vCPUs (Intel Xeon).", "HSE06-D3(BJ) single points on 4 structures in the DFT code, with a search for lower electronic states (100 atoms): 60 s on one H100.", "ωB97M-V single points on 4 structures in the DFT code, with a search for lower electronic states (100 atoms): 104 s on one H100.", "r²SCAN+rVV10 force constants by finite differences in the DFT code, 5 runs (95 to 100 atoms): 213 to 1,105 s each on 16 vCPUs (AMD EPYC, AMD EPYC 9755, Intel Xeon).", "r²SCAN+rVV10 force constants by finite differences in the DFT code, 2 runs (5 atoms): 98 to 207 s each on 8 vCPUs (AMD EPYC, AMD EPYC 9755).", "search for bound states with the learned potential PET-MAD and D3(BJ) (100 atoms): 326 s on 16 vCPUs (AMD EPYC).", "search for low forms with the learned potential PET-MAD and D3(BJ) (95 atoms): 920 s on 16 vCPUs (Intel Xeon).", "HSE06-D3(BJ) single point, with a search for lower electronic states (95 atoms): 477 s on 16 vCPUs (Intel Xeon).", "ωB97M-V single point, with a search for lower electronic states (95 atoms): 462 s on 16 vCPUs (AMD EPYC).", "r²SCAN+rVV10 relaxation of a molecule in the DFT code, with the learned potential OrbMol-v2 choosing the steps, 2 runs (5 atoms): 16 to 20 s each on 16 vCPUs (AMD EPYC).", "HSE06-D3(BJ) single point of a molecule in the DFT code, with a search for lower electronic states, 2 runs (5 atoms): 8 to 11 s each on one H200.", "ωB97M-V single point of a molecule in the DFT code, with a search for lower electronic states, 2 runs (5 atoms): 11 to 16 s each on one H200.", "single points of a molecule or a capped cluster in HSE06-D3(BJ), ωB97M-V, r²SCAN+rVV10, in a triple-zeta basis, in the DFT code, 7 runs (5 to 13 atoms): 5 to 75 s each on 8 vCPUs (AMD EPYC, Intel Xeon).", "CCSD(T) of a molecule or a capped cluster in a triple-zeta basis, with MP2 in a quadruple-zeta one, in the DFT code, 2 runs (8 atoms): 15 to 94 s each on 8 vCPUs (AMD EPYC, Intel Xeon).", "CCSD(T) of a molecule or a capped cluster in a triple-zeta basis, with MP2 in a quadruple-zeta one, in the DFT code, 2 runs (5 atoms): 13 to 24 s each on 16 vCPUs (AMD EPYC, AMD EPYC 9755).", "CCSD(T) of a molecule or a capped cluster in a triple-zeta basis, with MP2 in a quadruple-zeta one, in the DFT code, 3 runs (13 atoms): 38 to 89 s each on 32 vCPUs (AMD EPYC, Intel Xeon)."]}